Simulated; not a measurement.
{"material": "Al0.67Sc0.33N with B on 8.33% of the cation sites, as a (0001) film at +3% biaxial strain", "series": ["Wurtzites with 4 B on cation sites, in a cell of 48 formula units, as a film at +3% strain: the host changes", "Al0.67Sc0.33N with 4 B on cation sites, in a cell of 48 formula units, as a film: the strain changes", "Al0.67Sc0.33N with 4 X on cation sites, in a cell of 48 formula units, as a film at +3% strain: the element X changes", "Al0.67Sc0.33N with n B on cation sites, in a cell of 48 formula units, as a film at +3% strain: the number n changes"], "method": "Plane-wave PAW DFT in our DFT code, with static nuclei, in a neutral periodic cell of 48 formula units, Al28Sc16B4N48. Structures were searched with the learned potential PET-MAD, which also proposed the steps, and relaxed on r²SCAN+rVV10's forces at the k-point (¼, ¼, ¼). Values in r²SCAN, PBEsol and LDA are each relaxed again in that functional, on its own lattice, and HSE06's are single points on the r²SCAN+rVV10 structures. Energies, gaps and charges are taken on four k-points that include Γ, after a search for lower electronic states, which also tries spin in the main method, and in the others if the gap is narrow. A gap is between the last filled and the first empty level there, a defect's included. The smooth cutoff is centred at 570 eV, or 510 eV in HSE06. The film is a bulk cell with no surfaces, whose plane is held at this strain from the same composition's stress-free wurtzite phase (positive is tensile). Its height is free. The cations are in one fixed quasi-random arrangement. Coordinations are Hoppe's effective ones, with their weighted bond lengths. The dopants' and vacancies' sites aren't searched again in the reversed state, so it can differ in energy.", "known_errors": ["The checks against measurements give mean differences, for r²SCAN+rVV10 unless another method is named. Our marks were set beforehand. A value's is in brackets, and changes between compositions or stresses have to be within 50% of their size, with 80% going the right way.", "The polarisation, against the remanent one of AlScN, AlBN, AlYN, AlGdN, GaScN and ZnMgO films: 7% off on 15 values (mark 10%); the changes are 37% off; 6 of 6 go the right way. This met our marks.", "The steepest slope of a uniform reversal's energy against its polarisation, in stress-free cells, against alloy films' coercive fields: 4.0 times as large on 9 values (mark 50%). This missed our marks. In clamped AlScN it's 6 times. Films switch by nuclei and moving walls.", "That slope's relative changes, against those of coercive fields: the changes are 39% off; 12 of 14 go the right way. This met our marks.", "Barriers have no measured values. Other dopants weren't checked, nor the effects of vacancies.", "VASP's r²SCAN+rVV10 differs by 1% on 6 barriers (of 228 meV per formula unit on average).", "In undoped crystals, on 24 barriers (of 409 meV per formula unit on average), the differences from the RPA are 3% for r²SCAN+rVV10, 4% for r²SCAN, 8% for PBEsol, 4% for LDA and 2% for HSE06.", "The free path is searched twice, the second time harder, and the lower sound one is kept. ", "Our DFT code warns that the Berry phases' mesh is coarse, but 2×2×4 k-points changed 7 polarisations by 0.2% at most.", "Another quasi-random arrangement of the dopants changed 12 uniform barriers by 4% on average, and 19 meV per formula unit at most."], "starting_state": {"r²SCAN+rVV10": {"a_A": 3.342, "c_A": 4.713, "c_over_a": 1.41, "mean_u": 0.4213, "least_and_most_buckling_of_a_column_A": [-0.08, 0.7], "volume_per_cation_site_A3": 22.8, "by_element": {"Al": {"coordination": 4.0, "bond_A": 1.924, "bader_charge_e": 2.49}, "Sc": {"coordination": 4.3, "bond_A": 2.122, "bader_charge_e": 1.9}, "B": {"coordination": 2.9, "bond_A": 1.519, "bader_charge_e": 2.24}, "N": {"coordination": 3.2, "bond_A": 1.867, "bader_charge_e": -2.27}}, "mean_stress_in_the_plane_GPa": 7.6}, "gap_eV": {"r²SCAN+rVV10": 2.46, "HSE06": 3.31}}, "uniform_reversal": {"by the layered hexagonal structure": {"motion": "Each buckled layer flattens, and buckles the other way.", "no_band_to_a_reversed_state": "In r²SCAN+rVV10 the reversed state had 3 of its 24 columns turn back. It ended with a mean buckling of 0.23 Å the reversed way, 5 columns flat, and its atoms 0.23 Å rms sideways from their sites."}}, "run_times": ["one route's r²SCAN+rVV10 relaxations and elastic bands in our DFT code, with starts and steps from PET-MAD (96 atoms): 214 s on 8 vCPUs (AMD EPYC).", "r²SCAN+rVV10 single points in our DFT code, with a search for lower electronic states and Bader charges (96 atoms): 227 s on 16 vCPUs (Intel Xeon).", "the phases, bands and saddle relaxed again in r²SCAN, in our DFT code, with steps from PET-MAD (96 atoms): 103 s on 8 vCPUs (AMD EPYC).", "r²SCAN single points in our DFT code, with a search for lower electronic states (96 atoms): 174 s on 16 vCPUs (Intel Xeon).", "the phases, bands and saddle relaxed again in PBEsol, in our DFT code, with steps from PET-MAD (96 atoms): 156 s on 8 vCPUs (Intel Xeon).", "PBEsol single points in our DFT code, with a search for lower electronic states (96 atoms): 20 s on 16 vCPUs (Intel Xeon).", "the phases, bands and saddle relaxed again in LDA, in our DFT code, with steps from PET-MAD (96 atoms): 155 s on 8 vCPUs (Intel Xeon).", "LDA single points in our DFT code, with a search for lower electronic states (96 atoms): 18 s on 16 vCPUs (Intel Xeon).", "HSE06 single points in our DFT code, with a search for lower electronic states (96 atoms): 19 s on one H100."]}